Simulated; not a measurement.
{"formula": "LaMnN3", "space_group": "C2/m", "property": "magnetic ground state among collinear orders", "method": {"name": "r²SCAN", "program": "dft", "known_error": "On insulators without a U in our tests, it told rightly whether a magnet has a net moment or is an antiferromagnet in 124 of 135, missed measured ordered moments by 0.4 μB on average, and gave an order to 9 of 22 that really have none. Its competing phases and elements may have used any of our builds. Put on one zero, their energies agreed within 0.13 meV per atom in nine of ten, but about one magnetic run in fifty ended in another state."}, "notes": ["The moments are spins alone, and a site's is that within a sphere whose radius is about 0.4 of its atom's shortest bond.", "A label such as N2 counts that element's sites, in the structure's order."], "caution": "Some of these results are doubtful; see the notes after them.", "values": {"magnetic_order": "antiferromagnetic", "kind_of_order_is_decided_in_this_method": true, "net_moment_μB_per_formula_unit": 0.0, "site_moments_μB": {"Mn": [2.63, -2.63], "N2": [0.14, -0.14]}, "list_of_orders": [{"order": "the ground state's order (spins opposed in all of the Mn–Mn pairs at 2.33 Å, none at 4.16 Å, all at 4.91 Å and all at 4.94 Å)", "energy_meV_per_magnetic_atom": -318}, {"order": "spins opposed in all of the Mn–Mn pairs at 2.33 Å, none at 4.16 Å, all at 4.91 Å and none at 4.94 Å", "energy_meV_per_magnetic_atom": -310}, {"order": "spins opposed in all of the Mn–Mn pairs at 2.33 Å, none at 4.16 Å, none at 4.91 Å and all at 4.94 Å", "energy_meV_per_magnetic_atom": -302}, {"order": "spins opposed in all of the Mn–Mn pairs at 2.33 Å, none at 4.16 Å, none at 4.91 Å and none at 4.94 Å", "energy_meV_per_magnetic_atom": -294}, {"order": "parallel spins (2.0 μB on Mn)", "energy_meV_per_magnetic_atom": 0}]}, "structure": {"cell": {"a": 11.066, "b": 4.191, "c": 7.062, "beta": 120.02}, "sites": [["La", "4i", 0.2257, 0, 0.2573], ["Mn", "4i", 0.0419, 0, 0.6941], ["N", "4i", 0.1511, 0, 0.5449], ["N", "8j", 0.0845, 0.3508, 0.8814]], "relaxed_in": "r²SCAN", "starting_structure": "a calculated one from the Materials Project"}, "ground_state": {"method": "r²SCAN", "program": "dft", "energy_above_hull_meV_per_atom": 84}, "notes_on_the_results": {"notes": ["By their coarse meshes of k-points, the list's energies can be several meV off.", "Spins are opposed in all of the Mn–Mn pairs at 2.42 Å. The spins form alternating (001) layers, 2.4 to 3.7 Å apart.", "This is the lowest state found from 20 collinear starts. The list's distances and energies, per Mn, are from rougher runs with fewer k-points, on the structure relaxed from parallel spins. With the two compared states relaxed and with the full k-points, this state lies 346 meV per Mn below parallel spins. The list leaves out further states, from −23 up. In the list, the state at 0 is a metal.", "Without a U, the gap in r²SCAN of a compound with moments on an open d shell can be several times too narrow."]}}